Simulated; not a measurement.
{"formula": "YIr4Zn8", "space_group": "I4/mmm", "property": "plasma frequency and Fermi velocity", "method": {"name": "r²SCAN", "program": "The DFT code and BoltzTraP2 26.3.1", "known_error": "In our tests on 28 metals, its plasma frequencies missed the measured ones by 13% in the median and were mostly too high, most of all in the magnets Fe and FeSn, at 1.7 and 2.6 times the measured."}, "notes": ["BoltzTraP2 interpolated the bands from 714 irreducible k-points. The sums over the Fermi surface are at 300 K, without spin–orbit coupling. The plasma frequency is Drude's, unscreened. All electrons are taken to have one mean free path λ, which isn't calculated. Correlations that make electrons heavier are left out."], "values": {"plasma_frequency_eV": 4.77, "rms_fermi_velocity_1e5_m_per_s": 6.76, "resistivity_times_mean_free_path_1e-16_ohm_m2": 15.7, "lowest_plasma_frequency_eV": 4.04, "highest_plasma_frequency_eV": 5.09, "resistivity_times_mean_free_path_along_best_axis_1e-16_ohm_m2": 14.4, "resistivity_times_mean_free_path_along_worst_axis_1e-16_ohm_m2": 19.2}, "structure": {"cell": {"a": 8.498, "c": 5.578}, "sites": [["Y", "2a", 0, 0, 0], ["Ir", "8f", 0.25, 0.25, 0.25], ["Zn", "8i", 0.336, 0, 0], ["Zn", "8j", 0.2736, 0.5, 0]], "relaxed_in": "r²SCAN", "starting_structure": "a calculated one from the Alexandria database"}, "ground_state": {"method": "r²SCAN", "program": "dft", "energy_above_hull_meV_per_atom": 33, "magnetic_order": "none"}, "notes_on_the_results": {"notes": ["The plasma frequency is 5.09 eV in the ab plane and 4.04 along c, with a root mean square of 4.77. On their own k-mesh, these sums have 0.29 states per eV and atom at the Fermi level.", "The resistivity times λ is 14.4 × 10⁻¹⁶ Ω m² in the ab plane and 19.2 along c, with a harmonic mean of 15.7."]}, "run_times": {"this_property": ["r²SCAN single point with band energies (13 atoms, 256 k-points, bands at 46 k-points): 21 s on 4 vCPUs (AMD EPYC).", "r²SCAN single point with band energies, 6 runs (13 atoms, 256 k-points): from 8 s (bands at 120 k-points) to 31 s (bands at 714 k-points) on 16 vCPUs (AMD EPYC), summing to 2.1 min.", "BoltzTraP2, band interpolation and Boltzmann transport, 4 runs (13 atoms, 7 bands): from 7 s (46 irreducible k-points) to 9 s (714 irreducible k-points) on 4 vCPUs (AMD EPYC), summing to 32 s.", "Together these used 37 vCPU-minutes."]}}